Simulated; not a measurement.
{"film": "amorphous In–Zn oxide (In:Zn = 1:2)", "defect": "one H in an oxygen vacancy", "method": "Plane-wave PAW DFT in VASP 6.6.1, with the potentials In_d, Ga_d_GW, Zn, O and H, at 450 eV, in a periodic amorphous cell of about 72 metal atoms, made self-consistent at the one k-point (¼, ¼, ¼). Each run begins with a rough one in PBEsol, which in a charged cell gives a BRMIX warning, as it starts from neutral atoms. Every run is a single point at a structure that r²SCAN relaxed in our DFT code, in a cell that a learned potential had quenched. A defect's structure is a minimum from a search about one site. It needn't be the lowest there, nor its charge the stable one. The cell has one defect for about 100 O, and a uniform background cancels any charge. Its O are matched to the perfect film's by the least movement, which also names any vacant site, and a distance from the defect is from the nearest of that site and its H. r²SCAN and LAK are meta-GGAs, and HSE06 is a screened hybrid. A quadrupole coupling, as NMR sees it, is C_Q = eQV_zz/h, where V_zz is the largest principal value in size of the electric field gradient at the nucleus, with the atoms at rest and no spin. η is that tensor's asymmetry, from 0 to 1, and near 1 the sign of C_Q means little. Q is 2.85783 for ²H, −25.58 for ¹⁷O, 772 for ¹¹⁵In, 107 for ⁷¹Ga and 122 for ⁶⁷Zn, in mb (Pyykkö, Mol. Phys. 116, 1328, 2018), the last good to 8%. The cores are frozen, so their polarisation is left out. The atoms described are any H, any hydroxyl's O, the nearest metal to any H on metal and, where electrons are trapped, the nearby metal or pair of metals whose spheres gain most s electrons in r²SCAN. Beside an H, those must also match the metals that hold the electrons in our DFT code. If that leaves no O or no metal, the most changed one is added, which is that within 4 Å whose 1s level the defect moves most, up or down. In, Ga and Zn count as bonded to O within 2.65, 2.35 and 2.5 Å, and to H within 2.45, 2.2 and 2.25, and H to O within 1.3.", "film's_making": "The film is modelled by 7 cubic, periodic and stoichiometric cells of 156 atoms, with no surface and no hydrogen of their own. A learned potential cooled each from a melt, at 10 K/ps from 1,900 to 700 K, at no pressure. 1 more of this film's cells was dropped for beginning to crystallise. r²SCAN relaxed the cells to zero pressure, though a cube keeps a shear stress of about 1 GPa, and aged them: it put a vacancy (neutral, and +2) or a proton at each O, or a hydride beside each metal atom, relaxed, undid that and relaxed again, and kept any form that was over 0.04 eV lower with no O–O or metal–metal bond. A wider search can still find lower ones. A sputtered or ALD film isn't made so, and its structure may differ.", "known_errors": "Against PySCF's r²SCAN with all electrons in 11 small molecules, the gradients at In, Ga and Zn were on average 10 to 12% too small with the usual potentials, and 2 to 4% with semicore ones, which free the next s and p shells. With either they were about 4% too small at O, and 3% too large at H. In four cells of amorphous InGaZnO₄, semicore potentials raised In's by 10%, Ga's by 9% and Zn's by 4%. No value here is corrected for that. In five defects' cells with the usual potentials, a cutoff of 600 eV or four k-points moved an element's in r²SCAN by under 1% on average. No larger cell was tried, and no second code has repeated a film.", "lab_check": "Against seven measured couplings of Zn, Ga and O in crystalline oxides and hydroxides, r²SCAN's median miss was 20%, which misses our bar of 15%, LAK's 20% and HSE06's 18%. r²SCAN's were 20 to 26% too small at three Ga, 43% at the one Zn, and up to 17% too large at three O. With semicore potentials, which we tried afterwards, its median miss was 18%. We found none at In or H, or in a film.", "series": "Quadrupole couplings: single H atoms in oxygen vacancies in amorphous In–Zn oxide (In:Zn = 1:2)", "cell": {"name": "cell 3, site 97", "atoms_with_no_defect": "In24 Zn48 O84", "side_Å": 12.44, "film's_density_g/cm³": 6.17}, "charge": "−1", "hydrogen_is": "H on metal", "metals_about_the_vacant_site_in_the_perfect_film": "In2Zn2", "atoms_within_4_Å_of_the_defect_or_described_below,_by_their_numbers_in_this_cell,_xyz_in_Å": "the vacant site: 1.57 1.70 -0.78; H 155: 0.00 0.00 0.00; Zn 59: 0.94 0.76 1.06; In 21: 1.01 3.33 -1.37; Zn 31: 0.27 -1.77 -0.55; In 12: 3.96 1.36 -0.73; Zn 28: 0.24 0.93 -2.66; O 139: 2.88 0.33 0.88; O 128: 1.00 -0.80 -2.18; O 127: -0.99 -2.14 0.92; O 118: -0.85 2.39 -2.11; O 89: -2.55 1.23 0.62; O 108: 1.06 -0.17 2.84; In 0: -2.81 -0.83 1.02; O 103: 1.37 4.62 0.33; Zn 51: -0.16 -1.64 2.68; O 115: 0.13 2.36 2.09; O 78: 2.97 4.19 -2.43; O 73: 3.80 -0.57 -1.66; O 121: 4.42 3.28 0.22; O 148: 4.39 1.96 -2.70; Zn 37: -2.50 2.07 -1.14; O 90: 1.95 -2.84 -0.29; Zn 42: 2.98 2.63 -3.80; O 119: 1.27 1.81 -4.26; Zn 55: 3.21 -1.42 0.03; O 132: -0.96 -2.89 -1.85; O 153: -2.10 -1.11 3.01; In 9: -2.02 2.53 2.12; Zn 24: 0.91 4.21 2.19; In 11: 3.41 5.16 -0.27; In 5: 2.73 -1.05 -3.38; O 93: 0.11 5.02 -2.46", "about_this_form": ["In r²SCAN this form's highest filled level lies over the conduction edge or within 0.3 eV of it, so in a larger cell the band may take its electrons.", "The perfect film here is a lower form of the cell, to which the search for this defect led.", "Its H is bonded as at charge +1, and metals nearby trap the two further electrons. Except in Ga-rich films with no In, such forms nearly always lie over their site's form at +1 in HSE06, even with the Fermi level at the conduction edge."], "nuclei": [{"nucleus": "²H of atom 155", "is": "an H on metal", "neighbours_(and_how_many_O_each_metal_has)": "Zn at 1.61 Å (3 O), Zn at 1.87 Å (4 O); nearest O at 2.53 and 2.53 Å", "C_Q_MHz": {"r²SCAN": 0.061, "LAK": 0.062, "HSE06": 0.063}, "η": {"r²SCAN": 0.25, "LAK": 0.24, "HSE06": 0.27}}, {"nucleus": "¹⁷O of atom 127", "is": "the most changed O within 4 Å", "neighbours_(and_how_many_O_each_metal_has)": "Zn at 1.97 Å (4 O), Zn at 2.01 Å (4 O), In at 2.09 Å (5 O), In at 2.24 Å (5 O)", "from_the_defect_Å": 2.53, "in_the_perfect_film": "Zn at 1.92 Å (4 O), Zn at 2.03 Å (4 O), In at 2.15 Å (5 O), In at 2.26 Å (5 O)", "moved_from_there_Å": 0.16, "in_the_perfect_film_in_r²SCAN": {"C_Q_MHz": 1.23, "η": 0.88}, "C_Q_MHz": {"r²SCAN": 1.39, "LAK": 1.39, "HSE06": 1.48}, "η": {"r²SCAN": 0.12, "LAK": 0.19, "HSE06": 0.1}}, {"nucleus": "⁶⁷Zn of atom 59", "is": "the nearest metal to an H on metal", "neighbours": "O at 2.00, 2.02 and 2.06 Å; H at 1.61 Å; nearest metal Zn at 3.07 Å", "from_the_defect_Å": 1.61, "in_the_perfect_film": "O at 1.96, 2.00, 2.04 and 2.05 Å; nearest metal In at 3.12 Å", "moved_from_there_Å": 0.42, "in_the_perfect_film_in_r²SCAN": {"C_Q_MHz": 45.4, "η": 0.3}, "C_Q_MHz": {"r²SCAN": 18.3, "LAK": 18.5, "HSE06": 18.2}, "η": {"r²SCAN": 0.91, "LAK": 0.91, "HSE06": 0.94}}, {"nucleus": "¹¹⁵In of atom 21", "is": "a metal with a share of the trapped electrons", "neighbours": "O at 2.16, 2.20, 2.21 and 2.39 Å; nearest metal Zn at 2.83 Å", "from_the_defect_Å": 1.82, "in_the_perfect_film": "O at 2.09, 2.10, 2.12, 2.14 and 2.19 Å; nearest metal Zn at 2.88 Å", "moved_from_there_Å": 0.33, "s_electrons_gained_in_r²SCAN": 0.16, "in_the_perfect_film_in_r²SCAN": {"C_Q_MHz": 271, "η": 0.13}, "C_Q_MHz": {"r²SCAN": 254, "LAK": 261, "HSE06": 272}, "η": {"r²SCAN": 0.32, "LAK": 0.42, "HSE06": 0.37}}], "other_atoms_within_4_Å": {"columns": "the atom (and its neighbours), its distance from the defect in Å, C_Q in MHz in the perfect film in r²SCAN, the same here in r²SCAN, LAK and HSE06, and η here in r²SCAN", "rows": ["Zn 31 (4 O and 1 H, was 4 O) 1.87 25.3 -17.9 -18.2 -18.2 0.44", "In 12 (5 O, was 6 O) 2.42 173 228 221 235 0.10", "Zn 28 (4 O, was 5 O) 2.43 -23.3 -26.0 -26.3 -27.2 0.05", "O 139 (In2Zn2) 2.52 2.57 2.51 2.36 2.58 0.99", "O 128 (In2Zn2) 2.53 2.83 2.74 2.63 2.71 0.17", "O 118 (In2Zn2) 2.84 1.75 -2.31 -2.02 -2.13 0.44", "O 89 (In2Zn) 2.90 5.73 6.37 5.91 6.62 0.18", "O 108 (In2Zn2) 3.04 -1.11 1.94 1.87 2.05 0.52", "In 0 (5 O) 3.10 -137 -149 -147 -157 0.35", "O 103 (In2Zn2) 3.13 1.98 2.05 1.93 2.03 0.75", "Zn 51 (4 O) 3.14 19.5 -18.5 -18.8 -19.1 0.98", "O 115 (In2Zn2) 3.16 -1.13 1.05 1.01 1.07 0.23", "O 78 (In3Zn2) 3.30 1.28 1.22 1.29 1.28 0.38", "O 73 (In2Zn2, was In2Zn3) 3.31 2.78 3.00 2.84 3.15 0.38", "O 121 (In2Zn2) 3.41 2.50 2.37 2.23 2.56 0.86", "O 148 (InZn3) 3.43 1.31 1.88 1.76 1.99 0.75", "Zn 37 (4 O) 3.44 15.5 15.8 16.1 16.2 0.64", "O 90 (Zn4) 3.46 1.75 1.97 1.90 2.01 0.23", "Zn 42 (4 O) 3.47 -24.5 -22.2 -22.6 -23.1 0.70", "O 119 (Zn4) 3.50 4.26 3.85 3.62 4.00 0.28", "Zn 55 (4 O) 3.51 -16.8 -15.5 -15.8 -16.2 0.47", "O 132 (In2Zn2) 3.57 -1.61 -1.28 -1.25 -1.35 0.24", "O 153 (In2Zn2) 3.83 1.36 1.48 1.43 1.53 0.17", "In 9 (4 O) 3.87 232 238 235 254 0.22", "Zn 24 (4 O) 3.94 -11.3 -11.4 -11.6 -11.8 0.53", "In 11 (6 O) 3.95 183 191 190 200 0.69", "In 5 (5 O) 3.96 280 282 282 300 0.21", "O 93 (In4) 4.00 2.28 2.35 2.15 2.53 0.54"]}, "run_times": ["r²SCAN ground state, with core levels and field gradients, in VASP, 2 runs (156 atoms): 416 to 520 s each on 16 vCPUs (AMD EPYC, Intel Xeon).", "LAK ground state, with core levels and field gradients, in VASP (156 atoms): 644 s on 16 vCPUs (AMD EPYC).", "HSE06 ground state, with core levels and field gradients, in VASP (156 atoms): 2,055 s on 16 vCPUs (AMD EPYC)."]}